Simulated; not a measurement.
{"formula": "Sr4Sb2O", "space_group": "P2_1/m", "property": "spin–orbit splittings at the band edges", "method": {"name": "r²SCAN with spin–orbit coupling", "program": "dft", "known_error": "In our tests on 11 semiconductors with no atom heavier than tellurium, r²SCAN's split-off energies were typically 5% under the measured ones (in Carrier and Wei, arXiv:cond-mat/0403409), while its gaps are usually too narrow, and its spin splittings have had only one test against measurement (Sakano et al., arXiv:1205.3005)."}, "notes": ["The bands, and so the gap, were made self-consistent with spin–orbit coupling, with no atom moved.", "The crystal has an inversion, which with time reversal keeps every level twofold, so no band's spins are split.", "The remaining notes are on the crystal's structure and ground state.", "Without spin–orbit coupling, a narrow gap in r²SCAN+rVV10 of a compound of Sb, Te, Hg or Tl can be too wide as well as too narrow."], "caution": "Some of these results are doubtful; see the notes after them.", "values": {"r²SCAN_gap_without_the_coupling_eV": 0.98, "r²SCAN_gap_with_the_coupling_eV": 0.89, "valence_top_at": "Γ", "conduction_bottom_at": "Γ", "valence_spin_splitting_meV": 0, "valence_spin_splitting_coefficient_α_eV_Å": 0, "conduction_spin_splitting_meV": 0, "conduction_spin_splitting_coefficient_α_eV_Å": 0}, "structure": {"cell": {"a": 6.962, "b": 7.236, "c": 9.708, "beta": 110.56}, "sites": [["Sr", "2e", 0.0701, 0.25, 0.3486], ["Sr", "2e", 0.1232, 0.25, 0.9486], ["Sr", "4f", 0.5049, 0.0077, 0.2658], ["Sb", "2e", 0.6951, 0.25, 0.0362], ["Sb", "2e", 0.7979, 0.25, 0.5806], ["O", "2e", 0.28, 0.25, 0.2082]], "relaxed_in": "r²SCAN+rVV10", "starting_structure": "a calculated one from the Alexandria database"}, "ground_state": {"method": "r²SCAN+rVV10", "program": "dft", "energy_above_hull_meV_per_atom": 105, "magnetic_order": "none"}, "notes_on_the_results": {"notes": ["Without the coupling, the valence edge at Γ has three levels within 450 meV. With it, the second pair of levels there lies 259 meV lower than the first, and the third 690 meV lower. The closest fit to one threefold level has a split-off energy of 456 meV. That doesn't count as a value, since levels so far apart may be unrelated, and fit by chance.", "Without the coupling, the conduction edge isn't a threefold level that lies clear of the other bands, so it gets no split-off energy.", "The remaining notes are on the crystal's structure and ground state.", "The crystal lies 105 meV per atom above another structure of this formula, one from the Materials Project in space group I4/mmm."]}, "run_times": {"this_property": ["r²SCAN single point (14 atoms, 24 k-points): 15 s on 4 vCPUs (Intel Xeon).", "r²SCAN single point (14 atoms, 90 k-points): 15 s on 16 vCPUs (Intel Xeon).", "r²SCAN single point with band energies (14 atoms, 60 k-points, bands at 113 k-points): 36 s on 16 vCPUs (Intel Xeon).", "r²SCAN single point with band energies (14 atoms, 60 k-points, bands at 5 k-points): 34 s on 4 vCPUs (Intel Xeon).", "r²SCAN+SOC single point with band energies (14 atoms, 36 k-points, with a search for the band edges over many further k-points): 43 s on 16 vCPUs (Intel Xeon).", "Together these used 28 vCPU-minutes."]}}